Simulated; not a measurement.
{"formula": "Ge2VI6", "space_group": "C2/m", "property": "band gap", "method": {"name": "HSE06, without phonons or spin–orbit coupling, but for the values that name the coupling", "program": "dft", "known_error": "In our tests on 44 magnetic insulators of 3d metals, HSE06 missed the measured gap, mostly an edge of absorption, by 0.7 eV on average, and was usually too wide."}, "notes": ["Excitations within a partly filled d shell can absorb light far below this gap.", "That is with the moments along c, and is only an estimate, since a magnet's band edges may be other states in the two methods.", "Coordinates of k are in the reciprocal axes of the conventional cell.", "The remaining notes are on the crystal's structure and ground state.", "r²SCAN+U+rVV10 can choose the wrong magnetic order, or give one to a crystal that really has none."], "caution": "The crystal's structure or ground state is in some doubt; see the notes after the results.", "structure": {"cell": {"a": 18.279, "b": 4.175, "c": 8.442, "beta": 103.68}, "sites": [["Ge", "4i", 0.333, 0, 0.6659], ["V", "2a", 0, 0, 0], ["I", "4i", 0.1618, 0, 0.0778], ["I", "4i", 0.1638, 0, 0.5859], ["I", "4i", 0.5006, 0, 0.7649]], "relaxed_in": "r²SCAN+U+rVV10 (U = 1 eV on V)", "starting_structure": "a calculated one from the Alexandria database"}, "values": {"band_gap_eV": 2.56, "gap_type": "direct", "valence_top_at": "zone-boundary point k = (1, 0, −0.5)", "conduction_bottom_at": "zone-boundary point k = (1, 0, −0.5)", "least_direct_gap_eV": 2.56, "band_gap_with_spin_orbit_eV": 2.5, "sizes_of_the_largest_moments_within_atomic_spheres_μB": {"V": 2.7}}, "ground_state": {"method": "r²SCAN+U+rVV10", "program": "dft", "energy_above_hull_meV_per_atom": 5, "band_gap_eV": 2.07, "band_gap_with_spin_orbit_eV": 2.01, "magnetic_order": "ferromagnetic", "kind_of_order_is_decided_in_this_method": false}, "notes_on_the_results": {"notes": ["Both edges belong to the majority spin.", "The gap with spin–orbit coupling is HSE06's, less the 0.06 eV that the coupling takes from the gap in r²SCAN+U+rVV10 on this structure.", "The remaining notes are on the crystal's structure and ground state.", "The magnetic order is undecided, since the lowest states are too close to rank with confidence.", "The gap depends on the order: in r²SCAN+U+rVV10 and on the same k-points, another state, with opposed spins and no net moment, has a gap that is 0.18 eV wider."]}, "run_times": {"this_property": ["HSE06 single point with band energies (9 atoms, 30 k-points, bands at 7 k-points, spin-polarised): 81 s on 16 vCPUs (Intel Xeon).", "PBEsol+U single point (9 atoms, 10 k-points, spin-polarised): 9 s on 4 vCPUs (Intel Xeon).", "HSE06 single point (9 atoms, 30 k-points, spin-polarised): 29 s on 16 vCPUs (Intel Xeon).", "Together these used 30 vCPU-minutes."]}}